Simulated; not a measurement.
{"formula": "C9H12N2O", "space_group": "P2_1", "property": "spin–orbit splittings at the band edges", "method": {"name": "r²SCAN with spin–orbit coupling", "program": "dft", "known_error": "In our tests on 11 semiconductors with no atom heavier than tellurium, r²SCAN's split-off energies were typically 5% under the measured ones (in Carrier and Wei, arXiv:cond-mat/0403409), while its gaps are usually too narrow, and its spin splittings have had only one test against measurement (Sakano et al., arXiv:1205.3005)."}, "notes": ["The bands, and so the gap, were made self-consistent with spin–orbit coupling, with no atom moved.", "Coordinates of k are in the reciprocal axes of the conventional cell.", "The remaining notes are on the crystal's structure and ground state.", "In a crystal of molecules, the gap in r²SCAN+rVV10 was typically 35 to 45% narrower than by G₀W₀ in our tests."], "structure": {"cell": {"a": 9.571, "b": 4.938, "c": 9.612, "beta": 119.17}, "sites": [["C", "2a", 0.0351, 0.0094, 0.2536], ["C", "2a", 0.096, 1, 0.4169], ["C", "2a", 0.0995, 0.8391, 0.1836], ["C", "2a", 0.2187, 0.82, 0.5117], ["C", "2a", 0.2235, 0.6613, 0.2735], ["C", "2a", 0.2734, 0.7974, 0.6849], ["C", "2a", 0.2833, 0.6475, 0.4398], ["C", "2a", 0.2965, 0.4862, 0.1988], ["C", "2a", 0.3084, 0.0268, 0.926], ["H", "2a", 0.0622, 0.6461, 0.8179], ["H", "2a", 0.0448, 0.128, 0.4721], ["H", "2a", 0.0525, 0.8452, 0.0553], ["H", "2a", 0.2438, 0.205, 0.7049], ["H", "2a", 0.2381, 0.5172, 0.0705], ["H", "2a", 0.2024, 1.055, 0.9396], ["H", "2a", 0.2872, 0.2708, 0.2204], ["H", "2a", 0.3905, 0.1938, 0.9852], ["H", "2a", 0.4244, 0.529, 0.2475], ["H", "2a", 0.3665, 0.837, 0.9813], ["H", "2a", 0.4292, 0.3202, 0.4755], ["H", "2a", 0.4262, 0.4422, 0.6397], ["O", "2a", 0.3222, 0.5782, 0.7573], ["N", "2a", 0.2648, 0.0217, 0.7592], ["N", "2a", 0.4119, 0.4821, 0.5302]], "relaxed_in": "r²SCAN+rVV10", "starting_structure": "a measured one from the Crystallography Open Database"}, "values": {"r²SCAN_gap_without_the_coupling_eV": 3.07, "r²SCAN_gap_with_the_coupling_eV": 3.07, "valence_top_at": "near k = (0.02, 0.35, −0.06)", "conduction_bottom_at": "near k = (0, 0.42, 0.5)", "valence_spin_splitting_meV": 0, "conduction_spin_splitting_meV": 0}, "ground_state": {"method": "r²SCAN+rVV10", "program": "dft", "energy_above_hull_meV_per_atom": 115, "magnetic_order": "none"}, "notes_on_the_results": {"notes": ["Without the coupling, neither edge is a threefold level that lies clear of the other bands, so no split-off energy is given.", "Spins at the valence edge: the band's two branches lie within 1 meV of each other. The edge lies 0.190 Å⁻¹ from the zone-boundary point k = (0, 0.5, 0), where time reversal makes them meet, and 79 meV higher than the band there. That is more than the splitting, so the edge has been moved by something else, and no linear coefficient describes it.", "Spins at the conduction edge: the band's two branches lie within 1 meV of each other. The edge lies 0.106 Å⁻¹ from the zone-boundary point k = (0, 0.5, 0.5), where time reversal makes them meet, and 14 meV lower than the band there. That is more than the splitting, so the edge has been moved by something else, and no linear coefficient describes it.", "The remaining notes are on the crystal's structure and ground state.", "Its volume ends 7% smaller than in the measured structure from which it began. The calculation leaves out thermal and zero-point expansion."]}, "run_times": {"this_property": ["r²SCAN single point (48 atoms, 24 k-points): 15 s on 4 vCPUs (AMD EPYC).", "r²SCAN single point (48 atoms, 112 k-points): 21 s on 16 vCPUs (AMD EPYC).", "r²SCAN single point with band energies, 3 runs (48 atoms, 24 k-points): from 12 s (bands at 33 k-points) to 19 s (bands at 70 k-points) on 16 vCPUs, summing to 45 s.", "r²SCAN+SOC single point with band energies (48 atoms, 24 k-points, with a search for the band edges over many further k-points): 97 s on 16 vCPUs (AMD EPYC).", "Together these used 44 vCPU-minutes."]}}